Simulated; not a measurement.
{"formula": "Se", "space_group": "P3_221", "property": "band gap", "method": {"name": "HSE06, without phonons or spin–orbit coupling, but for the values that name the coupling", "program": "dft", "known_error": "In our tests on 150 semiconductors to which it gave 1 to 4 eV, HSE06 missed the measured gap by 0.3 eV on average, and was up to about 1 eV too narrow in ionic ones."}, "notes": ["HSE06's band edges were sought on its k-mesh, at points where the ground state's bands lie at or near their edges, and where its own levels pointed to a narrower gap. So a place that symmetry doesn't fix is usually taken from those bands, and is only rough.", "The change that spin–orbit coupling makes to the gap is from HSE06 made self-consistent with it.", "In our tests on 16 gaps under 4 eV, HSE06 with the coupling was 0.2 eV narrower than measured on average, and it can be 1 eV narrower in an ionic crystal.", "Coordinates of k are in the reciprocal axes of the conventional cell."], "values": {"band_gap_eV": 1.93, "gap_type": "indirect", "valence_top_at": "near k = (0, 0, 0.35)", "conduction_bottom_at": "L", "least_direct_gap_eV": 1.97, "least_direct_gap_at": "L", "band_gap_with_spin_orbit_eV": 1.79, "conduction_bottom_with_spin_orbit_at": "near k = (0.44, 0, 0.49)", "least_direct_gap_with_spin_orbit_eV": 1.93}, "measured": ["Measured on Se (hexagonal, P3121): band gap 1.74 eV (300 K).", "Measured on Se (β, P21/c): band gap 1.74 eV.", "Measured on Se (hexagonal tellurium structure): band gap 1.8 eV (298 K).", "Measured on Se (hexagonal selenium, P3121): band gap 1.8 eV (quoted experimental value)."], "structure": {"cell": {"a": 7.771, "c": 4.859}, "sites": [["Se", "3a", 0.1286, 0, "2/3"], ["Se", "6c", 0.221, 0.6912, 0.0964]], "relaxed_in": "r²SCAN+rVV10", "starting_structure": "a calculated one from the Alexandria database"}, "ground_state": {"method": "r²SCAN+rVV10", "program": "dft", "energy_above_hull_meV_per_atom": 21, "band_gap_eV": 1.33, "magnetic_order": "none"}, "notes_on_the_results": {"notes": ["The remaining notes are on the crystal's structure and ground state.", "Another structure of this formula, a measured one (COD 9008579) in space group P3_221 too but with its atoms arranged differently, lies 21 meV per atom below the crystal."]}, "run_times": {"this_property": ["HSE06 single point with band energies, 2 runs (9 atoms): 31 s (36 k-points, bands at 6 k-points) and 55 s (72 k-points, bands at 4 k-points) on 16 vCPUs (AMD EPYC).", "r²SCAN+SOC single point with band energies (9 atoms, 36 k-points, with a search for the band edges over many further k-points): 12 s on 16 vCPUs (AMD EPYC).", "HSE06+SOC single point with band energies (9 atoms, 36 k-points, bands at 3 k-points): 3.1 min on 32 vCPUs (AMD EPYC).", "r²SCAN single point, 2 runs (9 atoms): 10 s (36 k-points) and 17 s (180 k-points) on 4 vCPUs (AMD EPYC).", "r²SCAN single point with band energies, 2 runs (9 atoms, 36 k-points): 16 s (bands at 26 k-points) and 26 s (bands at 56 k-points) on 4 vCPUs (AMD EPYC).", "Together these used 2.1 vCPU-hours."]}}